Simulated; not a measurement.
{"formula": "LaGe5", "space_group": "Immm", "property": "optical response and colour of a metal", "method": {"name": "r²SCAN", "program": "dft", "known_error": "In our tests on 21 metals, its reflectance near 633 nm missed the measured one by 4 percentage points in the median, but by 19 to 28 in copper, TiN and AuAl₂, and in an earlier test by 38 in VN."}, "notes": ["The spectrum is that of independent particles, without local fields or spin–orbit coupling. The free electrons' damping isn't calculated, but taken as 0.1 eV. The transitions between bands are smeared by 0.1 eV, and their lifetimes, which would smooth peaks and dips, are left out.", "A reflectance is a flat surface's at normal incidence, and the colour is that of its mirror reflection in daylight. They and ε are means over polarisations. The film is free-standing and has that mean ε, and the sunlight is AM1.5G. The sphere is far smaller than the wavelength, and a value for a range is a mean over photon energy.", "r²SCAN misplaces the f levels of La, so the transitions from or to them are unreliable.", "The lowest plasmon is taken as the first energy at which ε₁ rises through zero with an ε₂ under 2, or under 5 if that zero is sharp. The strongest peak of energy loss can lie far higher. Over 8 eV ε₁ often grazes zero, so the plasmon can be many eV wide, and another zero could have counted. Its energy hasn't been tested against measurement."], "values": {"unscreened_plasma_energy_of_free_electrons_eV": 6.2, "least_unscreened_plasma_energy_over_polarisations_eV": 4.66, "polarisation_of_plasmon_and_onset": "along c", "lowest_plasmon_eV": 15.11, "interband_onset_eV": null, "reflectance_percent": {"450 nm": 65, "550 nm": 67, "633 nm": 66, "650 nm": 66}, "permittivity_at_633_nm": {"ε1": -10, "ε2": 32}, "interband_ε2": {"0.5 eV": 53, "0.75 eV": 42, "1 eV": 38, "1.25 eV": 41, "1.5 eV": 39, "2 eV": 31, "3 eV": 17, "5 eV": 7.4}, "plasmonic_quality_−ε1/ε2_at_633_nm": 0.33, "colour_CIELAB": {"L*": 85, "a*": 0, "b*": 1, "C*": 1}, "sunlight_absorbed_by_an_opaque_piece_percent": 32, "daylight_through_a_10_nm_film_percent": 14, "width_of_hyperbolic_range_eV": 0.0, "absorption_of_a_small_sphere_in_water_um2_per_um3": {"400 to 700 nm": 9.9, "700 to 1350 nm": 3.5}, "mean_interband_ε2_from_800_to_2500_nm": 41}, "structure": {"cell": {"a": 3.981, "b": 6.33, "c": 10.085}, "sites": [["La", "2a", 0, 0, 0], ["Ge", "2d", 0.5, 0, 0.5], ["Ge", "8l", 0, 0.1979, 0.3268]], "relaxed_in": "r²SCAN", "starting_structure": "a calculated one from the Materials Project"}, "ground_state": {"method": "r²SCAN", "program": "dft", "energy_above_hull_meV_per_atom": 117, "magnetic_order": "none"}, "notes_on_the_results": {"notes": ["The free electrons' plasma energy is 6.20 eV (6.8 along a, 4.7 along b and 6.9 along c). The plasmon is given for light polarised along c, where the crystal conducts best. With the transitions between bands, the lowest plasmon lies at 15.11 eV, where that polarisation's ε₁ rises through zero and ε₂, with the free electrons' part, is 0.24.", "For light polarised along c, the ε₂ of the transitions between bands is already over 1 at 0.3 eV, the lowest energy that is looked at, so no onset is given. A clear window, in which it stays under 1 just above the plasmon, is looked for only where the plasmon lies under 5 eV.", "At 633 nm, by axis, ε is −22 + 40i along a, 2.3 + 27i along b and −12 + 29i along c. Depending on the polarisation, it reflects 74% along a, 57% along b and 68% along c, a contrast of 17 points.", "The absorption of a small sphere of it in water has no strong, clear peak between 0.5 and 5 eV, but rises to 68 μm² per μm³ by 5 eV. The sphere's plasmon needs ε₁ near −3.5 and a small ε₂.", "From 0.99 eV to 3.02 eV, ε₁ is negative for one polarisation and positive for another. But to count as hyperbolic it has to be larger in size than ε₂ in both, and no such range is 0.05 eV wide. Within that stretch it comes nearest at 1.60 eV, where ε is −12 + 53i along a, 6.6 + 26i along b and −18 + 40i along c."]}, "run_times": {"this_property": ["r²SCAN single point with independent-particle optics (6 atoms, 540 k-points, 49 empty bands): 21 min on 4 vCPUs (AMD EPYC)."]}}